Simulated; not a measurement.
{"formula": "CaBiO3", "space_group": "R3", "property": "Raman spectrum", "method": {"name": "harmonic modes at Γ, from force constants, Born charges and Raman tensors by perturbation theory in r²SCAN, with Placzek's formula for a powder's areas at 532 nm and 300 K, off resonance", "program": "The DFT code, with our own scripts for the modes, their symmetries and their areas", "known_error": "In our tests on 40 insulators, half of 110 measured Raman lines were met within 1.4%, and nine in ten within 7%; the line of largest area was the one that is measured strongest in 8 of 10 crystals (whose spectra we took from memory), and no efficiency was set against a measured one."}, "notes": ["Strongest means of largest area. Widths aren't calculated, and a narrow line may stand taller.", "Only a few kinds of bond are examined in naming a mode's motion, so it may also stretch others.", "The vibrations are calculated without spin–orbit coupling, which can shift them with such heavy atoms.", "Stability away from Γ wasn't calculated.", "The remaining notes are on the crystal's structure and ground state.", "The gap in r²SCAN is typically 20 to 30% too narrow, by our tests."], "caution": "Some of these results are doubtful; see the notes after them.", "structure": {"cell": {"a": 5.818, "c": 15.287}, "sites": [["Ca", "3a", 0, 0, 0], ["Ca", "3a", 0, 0, 0.494], ["Bi", "3a", 0, 0, 0.2181], ["Bi", "3a", 0, 0, 0.7081], ["O", "9b", 0.0443, 0.7081, 0.7734], ["O", "9b", 0.0612, 0.3761, 0.2813]], "relaxed_in": "r²SCAN", "starting_structure": "a calculated one from the Alexandria database"}, "values": {"lines_allowed_by_symmetry": 18, "strongest_line_cm-1": 547, "strongest_line_percent_of_area": 68, "strongest_line_efficiency_1e-9_per_cm_per_sr": 39000, "total_efficiency_1e-9_per_cm_per_sr": 57000, "lines": [{"frequency_cm-1": 114, "symmetry": "A", "area_percent_of_strongest": 17, "kinetic_energy_and_motion": "Bi 77%"}, {"frequency_cm-1": 126, "symmetry": "E", "area_percent_of_strongest": 5, "kinetic_energy_and_motion": "Bi 83%"}, {"frequency_cm-1": 181, "symmetry": "A", "area_percent_of_strongest": "<1", "kinetic_energy_and_motion": "Ca 67%, Bi 21%"}, {"frequency_cm-1": 200, "symmetry": "E", "area_percent_of_strongest": 2, "kinetic_energy_and_motion": "O 47%, Ca 44%"}, {"frequency_cm-1": 210, "symmetry": "E", "area_percent_of_strongest": 4, "kinetic_energy_and_motion": "O 51%, Ca 36%"}, {"frequency_cm-1": 216, "symmetry": "A", "area_percent_of_strongest": 2, "kinetic_energy_and_motion": "Ca 61%, O 39%"}, {"frequency_cm-1": 232, "symmetry": "E", "area_percent_of_strongest": 5, "kinetic_energy_and_motion": "O 46%, Ca 45%"}, {"frequency_cm-1": 252, "symmetry": "A", "area_percent_of_strongest": "<1", "kinetic_energy_and_motion": "O 49%, Ca 32%, Bi 19%"}, {"frequency_cm-1": 267, "symmetry": "E", "area_percent_of_strongest": 1, "kinetic_energy_and_motion": "O 58%, Ca 34%"}, {"frequency_cm-1": 283, "symmetry": "A", "area_percent_of_strongest": "<1", "kinetic_energy_and_motion": "O 85%"}, {"frequency_cm-1": 316, "symmetry": "E", "area_percent_of_strongest": 2, "kinetic_energy_and_motion": "O 80%, Ca 16%"}, {"frequency_cm-1": 328, "symmetry": "A", "area_percent_of_strongest": 3, "kinetic_energy_and_motion": "O 92%"}, {"frequency_cm-1": 380, "symmetry": "E", "area_percent_of_strongest": 3, "kinetic_energy_and_motion": "O 94%; stretches Bi–O"}, {"frequency_cm-1": 404, "symmetry": "A", "area_percent_of_strongest": "<1", "kinetic_energy_and_motion": "O 99%"}, {"frequency_cm-1": 418, "symmetry": "E", "area_percent_of_strongest": 1, "kinetic_energy_and_motion": "O 98%; stretches Bi–O"}, {"frequency_cm-1": 455, "symmetry": "A", "area_percent_of_strongest": "<1", "kinetic_energy_and_motion": "O 98%; stretches Bi–O"}, {"frequency_cm-1": 487, "symmetry": "E", "area_percent_of_strongest": "<1", "kinetic_energy_and_motion": "O 97%; stretches Bi–O"}, {"frequency_cm-1": 547, "symmetry": "A", "area_percent_of_strongest": 100, "kinetic_energy_and_motion": "O 100%; stretches Bi–O"}], "optical_modes_by_where_symmetry_allows_them": {"Raman and infrared": "9A + 9E"}, "mean_electronic_permittivity": 6.03}, "ground_state": {"method": "r²SCAN", "program": "dft", "energy_above_hull_meV_per_atom": 20, "magnetic_order": "none"}, "notes_on_the_results": {"notes": ["In the vibration at 547 cm⁻¹, with the largest move of an atom taken as 0.1 Å, the first-order changes of length include −0.09 to +0.10 Å for Bi–O (2.09 to 2.49 Å long, and changing most at 2.09) and −0.05 to +0.01 Å for Ca–O (2.32 to 2.47 Å long, and changing most at 2.34).", "For the three strongest lines, the sites with at least 15% of the kinetic energy are: O1 (53%) and O2 (47%) in the A line at 547 cm⁻¹; Bi1 (55%) and Bi2 (22%) in the A line at 114 cm⁻¹; Bi1 (58%) and Bi2 (25%) in the E line at 126 cm⁻¹. An element's sites are numbered in the structure's order.", "With a least direct gap of only 1.61 eV in r²SCAN, the Raman strengths are rough, and in our test a gap of 1.2 eV gave ZnO the wrong strongest line. They grow fast as a gap narrows, so any error in the gap shows in them, and a laser of 2.33 eV that is near the real gap, or above it, gives other strengths, by resonance.", "Polar modes are given at their transverse frequencies, with only the Raman area that is scattered within about 15 cm⁻¹ of those. Their longitudinal and oblique waves scatter at other frequencies, up to 566 cm⁻¹, and are left out of the lines, the total and the shares.", "The remaining notes are on the crystal's structure and ground state.", "The crystal lies 20 meV per atom above another structure of this formula, one from OQMD in space group R3 too but with its atoms arranged differently."]}, "run_times": {"this_property": ["r²SCAN DFPT Γ-point phonons, permittivity and Born charges with their ground state (10 atoms, 100 k-points, further k-points of its own for the field's response): 16 s on 16 vCPUs (AMD EPYC).", "r²SCAN DFPT Raman tensors and χ⁽²⁾ with their ground state (10 atoms, 4×4×4 k-mesh, 5×5×5 k-mesh for the density and further k-points of its own for the field's response): 58 s on 16 vCPUs (AMD EPYC).", "Together these used 20 vCPU-minutes."]}}